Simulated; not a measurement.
{"formula": "C14H14Br4O5", "space_group": "P-1", "property": "band gap", "method": {"name": "HSE06, without phonons or spin–orbit coupling, but for the values that name the coupling", "program": "dft", "known_error": "In our tests on crystals of molecules or rare-gas atoms, HSE06's gap was 2 to 4.6 eV narrower than our G₀W₀'s and 3.8 narrower than one measured band gap, though 0.3 above one edge of absorption."}, "notes": ["Coordinates of k are in the reciprocal axes of the conventional cell."], "values": {"band_gap_eV": 4.56, "gap_type": "indirect", "valence_top_at": "Γ", "conduction_bottom_at": "zone-boundary point k = (0.5, −0.5, 0)", "least_direct_gap_eV": 4.6, "least_direct_gap_at": "Γ", "band_gap_with_spin_orbit_eV": 4.56}, "structure": {"cell": {"a": 6.738, "b": 8.335, "c": 15.445, "alpha": 99.71, "beta": 92.9, "gamma": 100.96}, "sites": [["C", "2i", 0.0144, 0.4366, 0.1768], ["C", "2i", 0.0136, 0.348, 0.2451], ["C", "2i", 0.0441, 0.6479, 0.9174], ["C", "2i", 0.0634, 0.4321, 0.3312], ["C", "2i", 0.0666, 0.6111, 0.1951], ["C", "2i", 0.1113, 0.6911, 0.2827], ["C", "2i", 0.1121, 0.6036, 0.3517], ["C", "2i", 0.3759, 0.1926, 0.7538], ["C", "2i", 0.3755, 0.2561, 0.6763], ["C", "2i", 0.412, 0.4264, 0.676], ["C", "2i", 0.4162, 0.3052, 0.8324], ["C", "2i", 0.4499, 0.5371, 0.7568], ["C", "2i", 0.4538, 0.4755, 0.8348], ["C", "2i", 0.4845, 0.7207, 0.756], ["H", "2i", 0.0272, 0.7865, 0.7688], ["H", "2i", 0.1047, 0.8097, 0.1407], ["H", "2i", 0.0573, 0.0617, 0.0923], ["H", "2i", 0.0883, 0.3609, 0.0442], ["H", "2i", 0.1508, 0.586, 0.9481], ["H", "2i", 0.1505, 0.6684, 0.419], ["H", "2i", 0.1682, 0.9394, 0.0346], ["H", "2i", 0.2555, 0.83, 0.8942], ["H", "2i", 0.3483, 0.06, 0.7523], ["H", "2i", 0.3707, 0.405, 0.5507], ["H", "2i", 0.3649, 0.2379, 0.2657], ["H", "2i", 0.3747, 0.7432, 0.707], ["H", "2i", 0.4, 0.1157, 0.1362], ["H", "2i", 0.4837, 0.5614, 0.897], ["O", "2i", 0.067, 0.6879, 0.1256], ["O", "2i", 0.1297, 0.8207, 0.9251], ["O", "2i", 0.1683, 1.0011, 0.0947], ["O", "2i", 0.4149, 0.4925, 0.602], ["O", "2i", 0.4665, 0.816, 0.8395], ["Br", "2i", 0.0651, 0.3057, 0.4224], ["Br", "2i", 0.1661, 0.9262, 0.3101], ["Br", "2i", 0.3294, 0.1083, 0.5663], ["Br", "2i", 0.4166, 0.2236, 0.9405]], "relaxed_in": "r²SCAN+rVV10", "starting_structure": "a measured one from the Crystallography Open Database"}, "ground_state": {"method": "r²SCAN+rVV10", "program": "dft", "energy_above_hull_meV_per_atom": 236, "band_gap_eV": 3.74, "magnetic_order": "none"}, "notes_on_the_results": {"notes": ["Spin–orbit coupling doesn't change the gap in r²SCAN on this structure, and so is taken not to change HSE06's.", "The remaining notes are on the crystal's structure and ground state.", "Its volume ends 7% smaller than in the measured structure from which it began. The calculation leaves out thermal and zero-point expansion."]}, "run_times": {"this_property": ["HSE06 single point with band energies (74 atoms, 9 k-points, bands at 11 k-points): 28 s on 32 vCPUs (AMD EPYC).", "r²SCAN single point, 2 runs (74 atoms): 6 s (12 k-points) and 18 s (50 k-points) on 16 vCPUs (AMD EPYC).", "r²SCAN single point with band energies, 4 runs (74 atoms, 12 k-points): from 9 s (bands at 15 k-points) to 32 s (bands at 74 k-points) on 16 vCPUs (AMD EPYC), summing to 76 s.", "r²SCAN+SOC single point with band energies (74 atoms, 12 k-points, with a search for the band edges over many further k-points): 24 s on 16 vCPUs (AMD EPYC).", "Together these used 48 vCPU-minutes.", "Of these, the runs added for a study of the band edges with spin–orbit coupling (methods run: r²SCAN, r²SCAN+SOC) used 33 vCPU-minutes.", "A calculation may also rest on runs that weren't added for it."]}}